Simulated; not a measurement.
{"formula": "Tl3Sc3NpSe8", "space_group": "R-3m", "property": "relaxed structure and formation energy", "method": {"name": "r²SCAN+rVV10", "program": "dft", "known_error": "On compounds of Pa to Cm in our tests, with or without rVV10, it missed over 50 measured formation enthalpies by 0.07 to 0.08 eV per atom and 147 volumes by 2.2% on average."}, "notes": ["A learned potential took the relaxation's first steps, and DFT finished it. No distortion of lower symmetry was looked for, except any that an order of spins or orbitals brings, so the crystal may be unstable against one.", "The hull is built from a list of measured and predicted phases of these elements, in the same method. Most of those were relaxed by a learned potential and then loosely by DFT, which in a few left the potential's cell as it was.", "In our tests the cohesive energies of 22 transition metals missed by 0.4 eV per atom on average, and a compound carries its elements' errors in proportion.", "In our tests the cohesive energies of Th to Cm missed by up to 1 eV per atom.", "Without spin–orbit coupling, which lowers free atoms of Tl, Pb, Bi and Po, the cohesive energy is too high.", "A label such as Se1 counts that element's sites, in the structure's order.", "The formation energy is relative to hcp Tl, hcp Sc (ferromagnetic in r²SCAN+rVV10, unlike the real metal; the moments lower that metal by about 40 meV per Sc atom), α-Np and trigonal Se.", "Our list of phases has no other structure of this formula, so none was compared.", "A partly filled 5f shell has several states in r²SCAN, and a calculation can end in one that is up to 0.1 eV per atom above the lowest, with another gap and another ranking of the magnetic orders.", "The moments on neptunium are the spins alone, without the orbital moment, which opposes the spin and is usually as large or larger. The real moments on neptunium, and their order, may be quite different, or they may vanish.", "Neptunium has no stable isotope, so this crystal is radioactive.", "r²SCAN+rVV10 can choose the wrong magnetic order, or give one to a crystal that really has none."], "caution": "Some of these results are doubtful; see the notes after them.", "values": {"formation_energy_eV_per_atom": -1.476, "energy_above_hull_meV_per_atom": 18, "cohesive_energy_eV_per_atom": 4.56, "band_gap_eV": 0.56, "gap_is_direct": false, "least_direct_gap_eV": 0.71, "density_g_per_cm3": 6.46, "volume_Å3_per_atom": 27.7, "magnetic_order": "antiferromagnetic", "kind_of_order_is_decided_in_this_method": false, "net_moment_μB_per_formula_unit": 0.0, "dimensions_of_bonding": 3, "is_polar": false, "nearest_neighbours_Å": {"Sc–Se": 2.72, "Np–Se": 2.82, "Tl–Se": 3.27}, "neighbours": {"Tl": "6 Se at 3.27 Å [TlSe₆ octahedron, angles 74 to 106°]", "Sc": "6 Se (4 at 2.72 and 2 at 2.73 Å) [ScSe₆ octahedron, angles 87 to 93°]", "Np": "6 Se at 2.82 Å [NpSe₆ octahedron]", "Se1": "3 Sc at 2.73 Å and 3 Tl at 3.27 Å", "Se2": "2 Sc at 2.72 Å, 1 Np at 2.82 Å and 2 Tl at 3.27 Å"}, "shortest_distances_of_other_pairs_Å": {"Tl–Tl": 3.95, "Sc–Sc": 3.95, "Sc–Np": 3.95}, "lowest_mixture_of_other_formulas": [{"formula": "TlScSe2", "space_group": "R-3m", "share_of_atoms": 0.8, "formation_energy_eV_per_atom": -1.457, "structure_is_from": "the Materials Project"}, {"formula": "NpSe2", "space_group": "Pbcm", "share_of_atoms": 0.2, "formation_energy_eV_per_atom": -1.643, "structure_is_by_analogy": true}], "energy_above_that_mixture_meV_per_atom": 18}, "structure": {"cell": {"a": 7.906, "c": 23.029}, "sites": [["Tl", "9d", 0.5, 0, 0.5], ["Sc", "9e", 0.5, 0, 0], ["Np", "3a", 0, 0, 0], ["Se", "6c", 0, 0, 0.2684], ["Se", "18h", 0.1611, 0.8389, 0.5998]], "relaxed_in": "r²SCAN+rVV10", "before_relaxation": {"source": "a calculated one from the Alexandria database", "space_group": "R-3m", "cell": {"a": 7.966, "c": 23.369}, "sites": [["Tl", "9d", 0.5, 0, 0.5], ["Sc", "9e", 0.5, 0, 0], ["Np", "3a", 0, 0, 0], ["Se", "6c", 0, 0, 0.2687], ["Se", "18h", 0.1617, 0.8383, 0.6007]]}}, "notes_on_the_results": {"notes": ["Through its 6 Se, Tl shares edges with 4 Tl, 4 Sc and 2 Np, and corners with 6 Sc. Through its 6 Se, Sc shares edges with 4 Tl, 4 Sc and 2 Np, and corners with 6 Tl. Through its 6 Se, Np shares edges with 6 Tl and 6 Sc.", "The magnetic order is undecided, since the states that were compared may fill their orbitals differently.", "Its gap is called direct or indirect in the zone of the magnetic cell, which is twice as large as the crystal's primitive cell and folds its bands. r²SCAN puts the filled 5f levels of neptunium too high and the empty ones too low, so the real gap may be much wider than r²SCAN's. The calculation leaves out spin–orbit coupling, which may narrow or close its gap. In our tests on 202 insulators with thallium, it took 0.15 eV off the gap in the median, and up to 1.0.", "Its bands and formation energy have no values with spin–orbit coupling, since the further runs for that didn't find the crystal's gap again, even without the coupling. In r²SCAN+rVV10 their gaps are 0.49 eV with it and 0.42 eV without it, on their own k-mesh."]}, "run_times": {"relaxation_and_ground_state": ["The learned potential PET-OMat, first guess at the structure, which DFT may not use (15 atoms): 11 s on 4 vCPUs (AMD EPYC).", "r²SCAN+rVV10 single point (15 atoms, 25 k-points, spin-polarised): 2.5 min on 4 vCPUs (Intel Xeon).", "r²SCAN+rVV10 single point, 10 runs (spin-polarised): from 34 s (15 atoms, 4×4×4 k-mesh, light settings) to 13 min (15 atoms, 100 k-points) on 16 vCPUs (Intel Xeon), summing to 48 min.", "r²SCAN+rVV10 relaxation, 6 runs (spin-polarised): from 2.6 min (15 atoms, 25 k-points, 6 steps) to 14 min (30 atoms, 60 k-points, 6 steps) on 16 vCPUs, summing to 39 min.", "r²SCAN+rVV10 relaxation, 2 runs (30 atoms, spin-polarised): 24 min (60 k-points, 2 steps) and 25 min (24 k-points, 5 steps) on 32 vCPUs (Intel Xeon).", "r²SCAN+rVV10 single point with band energies, 3 runs (30 atoms, spin-polarised): from 3.8 min (18 k-points, bands at 12 k-points) to 19 min (60 k-points, bands at 86 k-points) on 16 vCPUs, summing to 29 min.", "r²SCAN+rVV10 single point with band energies, 2 runs (30 atoms, 60 k-points, spin-polarised): 27 min (bands at 86 k-points) and 29 min (bands at 31 k-points) on 32 vCPUs (Intel Xeon).", "r²SCAN+rVV10+SOC single point with band energies (30 atoms, 18 k-points, bands at 12 k-points): 41 min on 16 vCPUs (Intel Xeon).", "Together these used 98 vCPU-hours."]}}